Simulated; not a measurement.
{"formula": "Ce3ScO4Br4", "space_group": "Amm2", "property": "electric field gradients and quadrupole couplings", "method": {"name": "r²SCAN+rVV10", "program": "dft", "known_error": "In our tests on 74 crystals, none a known magnet or with a U, 83 quadrupole couplings lay typically 10% from the measured ones, but small ones can be far off, and in four salts with nearly degenerate d orbitals Fe's Mössbauer splittings were mostly 1.6 to 3 times too large."}, "notes": ["The gradients are for atoms at rest. Vzz is the tensor's principal value of largest size. A coupling is the size of eQVzz/h, for the isotope's tabulated quadrupole moment Q (Stone, IAEA, INDC(NDS)-0833, 2021). A site's number counts its element's sites in the structure's order.", "Spin–orbit coupling is left out, which can move the gradients at and beside Ce. In our tests it moved some heavy elements' by next to nothing, and Bi's in Bi₂Se₃ by over half.", "The gradients are those of the magnetic state, whose order, uneven filling of the orbitals or slight distortion can give a site a gradient or an asymmetry that the structure's symmetry forbids. Where it makes a site's atoms differ, the largest is given. An NQR line leaves out the hyperfine field of that order, which would split it.", "The remaining notes are on the crystal's structure and ground state.", "r²SCAN leaves the 4f electron of trivalent Ce at the Fermi level, which can make an insulator a metal. A partly filled 4f shell has several states in r²SCAN, and a calculation can end in one that is up to 0.1 eV per atom above the lowest.", "Beside the open 4f shell of trivalent Ce, Eu or Yb, the gap in r²SCAN+rVV10 usually opens at the 4f levels, and was 4 to 8 times too narrow in our tests on five oxides.", "r²SCAN+rVV10 can choose the wrong magnetic order, or give one to a crystal that really has none."], "caution": "Some of these results are doubtful; see the notes after them.", "values": {"sites": {"Ce1": {"Vzz_1e21_V_per_m2": null}, "Ce2": {"Vzz_1e21_V_per_m2": null}, "Sc": {"Vzz_1e21_V_per_m2": 7.27, "asymmetry": 0.55, "isotope": "45Sc", "quadrupole_coupling_size_MHz": 38.7, "highest_NQR_line_MHz": 8.03}, "O1": {"Vzz_1e21_V_per_m2": -0.76, "asymmetry": 0.46, "isotope": "17O", "quadrupole_coupling_size_MHz": 0.469, "highest_NQR_line_MHz": 0.135}, "O2": {"Vzz_1e21_V_per_m2": -2.32, "asymmetry": 0.95, "isotope": "17O", "quadrupole_coupling_size_MHz": 1.43, "highest_NQR_line_MHz": 0.382}, "O3": {"Vzz_1e21_V_per_m2": -1.07, "asymmetry": 0.98, "isotope": "17O", "quadrupole_coupling_size_MHz": 0.665, "highest_NQR_line_MHz": 0.176}, "Br1": {"Vzz_1e21_V_per_m2": -6.48, "asymmetry": 0.29, "Vzz_axis": "along c", "isotope": "79Br", "quadrupole_coupling_size_MHz": 48.4, "highest_NQR_line_MHz": 24.5}, "Br2": {"Vzz_1e21_V_per_m2": -1.04, "asymmetry": 0.23, "Vzz_axis": "along c", "isotope": "79Br", "quadrupole_coupling_size_MHz": 7.75, "highest_NQR_line_MHz": 3.91}, "Br3": {"Vzz_1e21_V_per_m2": -5.36, "asymmetry": 0.01, "Vzz_axis": "along c", "isotope": "79Br", "quadrupole_coupling_size_MHz": 40.0, "highest_NQR_line_MHz": 20.0}}}, "structure": {"cell": {"a": 3.95, "b": 7.918, "c": 15.575}, "sites": [["Ce", "2a", 0, 0, 0], ["Ce", "4e", 0.5, 0.2493, 0.1623], ["Sc", "2a", 0, 0, 0.5289], ["O", "2b", 0.5, 0, 0.0814], ["O", "2b", 0.5, 0, 0.5828], ["O", "4d", 0, 0.2364, 0.5819], ["Br", "2a", 0, 0, 0.2563], ["Br", "2a", 0, 0, 0.7644], ["Br", "4e", 0.5, 0.2348, 0.4109]], "relaxed_in": "r²SCAN+rVV10", "starting_structure": "a calculated one, made by putting other elements into a structure from the Materials Project or the Crystallography Open Database and relaxing it with the learned potential PET-OMat"}, "ground_state": {"method": "r²SCAN+rVV10", "program": "dft", "energy_above_hull_meV_per_atom": 47, "magnetic_order": "antiferromagnetic", "kind_of_order_is_decided_in_this_method": false}, "notes_on_the_results": {"notes": ["In 10²¹ V/m², Vzz comes out as +7.61 (asymmetry 0.40) at Ce1 and +7.56 (asymmetry 0.24) at Ce2. That isn't given as a value, since the f shell may be partly filled, and this calculation can't be relied on for which of its orbitals are filled.", "By Löwdin's projections, Br1's p orbital along the axis of Vzz holds 1.83 electrons, and the two across it 1.77 each on average; Br2's p orbital along the axis of Vzz holds 1.81 electrons, and the two across it 1.80 each on average; Br3's p orbital along the axis of Vzz holds 1.84 electrons, and the two across it 1.81 each on average. These counts move charge from anions to cations, so they compare only between sites with like neighbours, and to about 0.03 electron. In our tests an imbalance of under 0.2 electron followed the gradient poorly.", "Where the asymmetry is near 1, Vzz's sign and axis say little.", "The remaining notes are on the crystal's structure and ground state.", "The crystal's relaxation moved far from the starting structure.", "The crystal's strongest bonds, judged by their lengths, formed layers before its relaxation, and now form a three-dimensional network.", "The magnetic order is undecided, since the states that were compared may fill their orbitals differently."]}, "run_times": {"this_property": ["r²SCAN+rVV10 single point with electric field gradients (24 atoms, 96 k-points, spin-polarised): 13 min on 16 vCPUs (Intel Xeon).", "r²SCAN+rVV10 single point (24 atoms, 96 k-points, spin-polarised): 12 min on 16 vCPUs (Intel Xeon).", "Together these used 6.6 vCPU-hours."]}}